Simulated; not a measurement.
{"material": "amorphous Sn₅₉Mg₂₁Si₂₀ oxide", "nominal_atomic_percent": {"Mg": 7.53, "O": 64.16, "Si": 7.17, "Sn": 21.15}, "how_its_cells_were_made": "The learned potential PET-MAD-S 1.6 cooled 6 melts of about 99 atoms (starting temperature 3200 to 3700 K) at 70 to 81 K/ps, with its pressure corrected to DFT's, to 45% of their starting temperature, and then to 300 K in a few ps. VASP, in r²SCAN+rVV10 without spin, then relaxed each glass's atoms and volume at 0 K. Springs kept the hot anions from pairing. So fast a quench leaves more disorder than a real glass has, and the composition may really crystallise or unmix.", "cell": "Number 3 of 6. One cell's values scatter about the glass's.", "atoms_in_the_cell": {"Mg": 7, "O": 63, "Si": 7, "Sn": 21}, "structure": {"method": "A learned potential's quench, last relaxed in r²SCAN+rVV10 by our DFT code.", "cubic_cell_side_angstrom": 10.703, "positions_angstrom": {"Mg": [[8.07, 9.08, 6.67], [7.68, 2.15, 0.88], [1.01, 8.38, 8.33], [0.28, 8.44, 2.87], [8.25, 7.43, 1.59], [0.51, 3.26, 7.05], [7.35, 3.94, 8.76]], "O": [[10.24, 4.38, 5.64], [7.03, 2.39, 7.7], [9.07, 0.81, 10.35], [5.79, 8.01, 9.73], [9.57, 10.21, 6.12], [5.57, 4.83, 8.98], [5.17, 4.39, 1.09], [3.74, 9.4, 5.95], [2.36, 9.52, 3.11], [4.68, 1.54, 1.96], [0.08, 3.24, 3.07], [9.78, 1.71, 7.6], [8.11, 7.25, 5.66], [3.23, 3.99, 10.06], [10.65, 7.1, 4.46], [1.16, 5.41, 0.73], [7.33, 4.04, 5.2], [5.49, 0.9, 6.42], [4.02, 2.14, 8.33], [3.64, 6.22, 2.73], [3.03, 6.91, 5.57], [9.01, 8.19, 8.18], [0.99, 10.31, 7.65], [7.86, 5.47, 7.67], [0.02, 9.91, 1.15], [6.49, 6.56, 1.66], [8.51, 5.76, 3.52], [8.24, 9.21, 0.6], [5.25, 8.94, 3.49], [6.07, 1.39, 4.03], [1.57, 1.2, 2.38], [2.8, 1.08, 10.7], [10.1, 7.12, 1.63], [0.22, 7.24, 9.8], [8.75, 8.46, 3.39], [8.57, 0.54, 2.18], [7.97, 6.63, 10.15], [10.27, 4.34, 8.56], [5.46, 7.47, 6.71], [7.72, 3.44, 2.51], [3.93, 6.7, 10.69], [0.33, 6.85, 7.21], [5.72, 6.01, 4.32], [3.1, 7.81, 8.02], [4.77, 3.62, 3.69], [3.96, 9.39, 0.92], [0.33, 2.51, 0.55], [1.26, 2.24, 8.66], [0.05, 10.15, 3.85], [1.77, 7.91, 1.33], [0.9, 1.38, 5.79], [4.24, 10.32, 8.72], [7.22, 10.05, 5.18], [2.6, 3.39, 1.83], [5.96, 1.75, 10.31], [2.14, 4.49, 7.06], [4.85, 4.65, 6.42], [3.61, 1.13, 4.38], [7.11, 10.1, 8.27], [8.74, 1.81, 4.77], [8.36, 3.38, 10.25], [2.01, 4.75, 4.35], [1.99, 9.51, 9.82]], "Si": [[10.58, 0.53, 6.83], [1.07, 2.74, 1.91], [9.25, 10.5, 0.88], [0.61, 6.92, 0.64], [4.67, 2.02, 3.46], [9.02, 7.12, 4.32], [3.89, 7.9, 6.58]], "Sn": [[2.45, 0.69, 8.73], [1.01, 5.8, 5.7], [6.41, 4.88, 2.8], [6.64, 5.86, 6.17], [7.01, 2.12, 5.75], [3.85, 5.21, 4.68], [9.16, 3.77, 4.04], [5.93, 6.08, 10.48], [8.84, 10.54, 4.1], [3.78, 8.18, 2.5], [2.0, 10.24, 1.06], [3.77, 4.14, 8.1], [1.71, 0.45, 4.22], [7.66, 8.65, 9.51], [9.58, 6.21, 8.52], [3.06, 5.19, 1.04], [5.24, 10.27, 4.94], [4.22, 2.49, 0.31], [5.8, 0.93, 8.44], [3.86, 8.59, 9.74], [10.05, 2.55, 9.56]]}}, "density": {"method": "The volume that VASP's r²SCAN+rVV10 gave after the learned potential's quench.", "known_error": "It was 4% from the measured density (root mean square) in 45 oxide glasses and dense films.", "g_per_cm3": 5.24}, "thermal_conductivity": {"method": "Calculated by the harmonic theory of Allen and Feldman, in r²SCAN+rVV10 without spin, by our plane-wave PAW DFT code. That relaxed the cell's atoms again at its volume, to 0.003 eV/Å, and found its force constants by perturbation theory, at 500 eV and Γ. They were interpolated to 4×4×4 wavevectors, with the long-ranged forces of the Born charges. A mode's diffusivity sums its couplings to the others by the heat flux, and we gave that sum's delta function a Gaussian's standard deviation of 1.2 meV, which is four spacings of the lower half of the modes. The modes have Bose–Einstein statistics, and the structure is frozen at every temperature. Anharmonicity, the long free paths of sound waves, any electrons' heat and a film's interfaces are left out.", "known_error": "It usually reads low, and it failed its check on films. For about 55 bulk oxide glasses at room temperature, it gave a median 0.8 of the measured value, and 0.65 to 1.1 for eight in ten. About a quarter of those were measured as diffusivities, which we multiplied by our own heat capacities. For 19 oxide and nitride films the median was 0.8 too, but that range was 0.5 to 1.6, and it predicted the changes between one laboratory's films no better than assuming none. In–Zn and In–Ga–Zn oxides read 0.45 to 0.75, and no oxide of Hf or Zr could be checked. Other temperatures are nearly unchecked, and the cold values can be much lower still, as Si₃N₄'s was at 100 K.", "at_300_k_w_per_m_k": 0.775, "along_x_y_and_z_at_300_k_w_per_m_k": [0.765, 0.734, 0.825], "by_temperature_w_per_m_k": {"100 K": 0.419, "150 K": 0.565, "200 K": 0.662, "250 K": 0.728, "300 K": 0.775, "400 K": 0.833, "500 K": 0.865, "600 K": 0.885}}, "dielectric_response": {"method": "Perturbation theory in r²SCAN+rVV10 by our DFT code, on a shifted 2×2×2 mesh, with the ions' part from the harmonic modes at Γ. One soft mode can dominate that part in a cell.", "known_error": "These weren't themselves checked against measurements. In 356 oxide cells both constants were a median 2% above those of a method in VASP, whose static constant erred by about 25% against measured oxides. That one was 1.6 to 1.8 times too high for five of nine films with much La or Zr, and only 0.4 to 0.6 of the four highest measured constants, those of Nb₂O₅, SrTa₂O₆, LaLuO₃ and a bismuth borate.", "electronic_dielectric_constant": 3.57, "static_dielectric_constant": 11.4, "mean_born_charges_e": {"Mg": 2.13, "O": -1.94, "Si": 3.34, "Sn": 4.0}}, "run_times": ["r²SCAN+rVV10 relaxation, perturbation theory with a field and Allen–Feldman sums in our DFT code (98 atoms): 568 s on 16 vCPUs (Intel Xeon)."]}